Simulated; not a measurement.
{"formula": "Sr2YFe3O8", "space_group": "P4/mmm", "property": "electronic permittivity and Born charges", "method": {"name": "HSE06 perturbation theory, with the ions held, on the structure from r²SCAN+U (U = 2.5 eV on Fe), in its magnetic order", "program": "dft", "known_error": "In our tests of HSE06 on 15 magnetic insulators, beside four in which it gave no value or didn't finish, the electronic permittivity was typically 6% from the measured one, and no crystal's mean error was much over 10%, except in two compounds of Eu, whose values were 20 and 51% too high."}, "notes": ["The indices and the reflectance, at normal incidence, hold well below the gap and above the vibrations, and the polarisability is by Clausius and Mossotti's relation. A single permittivity is a mean over directions, and the single index and the reflectance follow from the mean electronic permittivity. The principal indices are listed lowest first, and the birefringence is their spread.", "Tensors have x along a and y in the plane of a and b, and a Born tensor is that of the atom at its site's listed position, with a row for each direction of the field. An element's sites are numbered in the structure's order.", "The structure's stability wasn't tested in HSE06.", "The remaining notes are on the crystal's structure and ground state.", "In our tests on oxides, the gap in r²SCAN with a U missed measured ones by 0.5 eV on average, and was about as often too wide as too narrow.", "r²SCAN+U can choose the wrong magnetic order, or give one to a crystal that really has none."], "structure": {"cell": {"a": 3.862, "c": 11.723}, "sites": [["Sr", "2g", 0, 0, 0.3482], ["Y", "1a", 0, 0, 0], ["Fe", "1d", 0.5, 0.5, 0.5], ["Fe", "2h", 0.5, 0.5, 0.163], ["O", "2e", 0, 0.5, 0.5], ["O", "2h", 0.5, 0.5, 0.3199], ["O", "4i", 0, 0.5, 0.119]], "relaxed_in": "r²SCAN+U (U = 2.5 eV on Fe)", "starting_structure": "a calculated one from the Materials Project"}, "values": {"electronic_permittivity": 4.66, "refractive_index": 2.16, "principal_refractive_indices": [2.131, 2.172, 2.172], "birefringence": 0.041, "reflectance_below_the_gap": 0.135, "electronic_polarisability_Å3_per_formula_unit": 22.9, "electronic_permittivity_tensor": [[4.72, 0, 0], [0, 4.72, 0], [0, 0, 4.54]], "born_charges_e": [{"site": "Sr", "mean": 2.51, "tensor": [[2.56, 0, 0], [0, 2.56, 0], [0, 0, 2.42]]}, {"site": "Y", "mean": 3.93, "tensor": [[3.65, 0, 0], [0, 3.65, 0], [0, 0, 4.5]]}, {"site": "Fe1", "mean": 4.22, "tensor": [[4.48, 0, 0], [0, 4.48, 0], [0, 0, 3.71]]}, {"site": "Fe2", "mean": 3.28, "tensor": [[3.64, 0, 0], [0, 3.64, 0], [0, 0, 2.55]]}, {"site": "O1", "mean": -2.66, "tensor": [[-3.88, 0, 0], [0, -2.15, 0], [0, 0, -1.94]]}, {"site": "O2", "mean": -2.2, "tensor": [[-1.65, 0, 0], [0, -1.65, 0], [0, 0, -3.29]]}, {"site": "O3", "mean": -2.51, "tensor": [[-3.33, 0, 0], [0, -2.27, 0], [0, 0, -1.92]]}]}, "ground_state": {"method": "r²SCAN+U", "program": "dft", "energy_above_hull_meV_per_atom": 0, "magnetic_order": "antiferromagnetic"}, "run_times": {"this_property": ["HSE06 single point (28 atoms, 25 k-points, spin-polarised): 69 s on 16 vCPUs (AMD EPYC).", "HSE06 DFPT permittivity and Born charges with their ground state (28 atoms, 25 k-points, further k-points of its own for the field's response, spin-polarised): 7.0 min on 32 vCPUs (AMD EPYC).", "Together these used 4.0 vCPU-hours."]}}